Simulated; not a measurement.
{"formula": "Fe2Mo3O8", "space_group": "P6_3mc", "property": "relaxed structure and ground state", "method": {"name": "PBE", "program": "VASP 6.6.1", "in_general": "The crystal is relaxed with density functional theory in VASP, a plane-wave PAW code, using PBE, a GGA functional, with spin. DFT starts from a learned potential's guess (PET-MAD or PET-OMat) where that lies near the starting structure, and from the starting structure too where the guess goes far. A few collinear magnetic orders are tried wherever a moment survives, and the relaxation keeps the starting symmetry unless such an order lowers it. All this is at 0 K, for perfectly ordered crystals, without zero-point energy, spin–orbit coupling, a Hubbard U or long-range dispersion forces. VASP gives the energies, forces and stresses, and our own optimiser moves the atoms and the cell, with the stress corrected for the finite cutoff.", "caveats": ["The ground state's runs didn't search the filling of the open d or f shell, so a state of lower energy, perhaps with a gap, may have been missed."]}, "caution": "Some of these results are doubtful; see the notes after them.", "structure": {"cell": {"a": 5.813, "c": 9.958}, "sites": [["Fe", "2b", "1/3", "2/3", 0], ["Fe", "2b", "1/3", "2/3", 0.4268], ["Mo", "6c", 0.1451, 0.8549, 0.6968], ["O", "2a", 0, 0, 0.0555], ["O", "2b", "1/3", "2/3", 0.8012], ["O", "6c", 0.1691, 0.8309, 0.3147], ["O", "6c", 0.4895, 0.5105, 0.5778]], "relaxed_in": "PBE", "starting_structure": "a measured one from the Crystallography Open Database", "before_relaxation": {"space_group": "P6_3mc", "cell": {"a": 5.781, "c": 10.06}, "sites": [["Fe", "2b", "1/3", "2/3", 0], ["Fe", "2b", "1/3", "2/3", 0.4384], ["Mo", "6c", 0.146, 0.854, 0.7004], ["O", "2a", 0, 0, 0.0581], ["O", "2b", "1/3", "2/3", 0.8018], ["O", "6c", 0.1665, 0.8335, 0.3152], ["O", "6c", 0.4872, 0.5128, 0.5859]]}}, "values": {"volume_Å3_per_atom": 11.21, "density_g_per_cm3": 6.01, "formation_energy_eV_per_atom": -1.635, "band_gap_eV": 0.0, "magnetic_order": "antiferromagnetic", "net_spin_moment_μB_per_formula_unit": 0.0, "largest_atomic_spin_moment_μB": 3.33}, "measured": ["Measured at an unlisted temperature: a = 5.781 Å and c = 10.060 Å (Kanazawa and Sasaki, Acta Crystallographica C, 1986; COD 9007714). The relaxed volume is 0.1% larger. In the measured cell, the relaxed fractional coordinates put every atom within 0.08 Å of its measured place."], "notes_on_the_results": {"notes": ["Relaxed Fe₂Mo₃O₈: space group P6_3mc, 26 atoms in the primitive cell, 11.21 Å³ per atom, 6.01 g/cm³", "Neighbours: Fe1 has 4 O (3 at 1.94 and 1 at 1.98 Å) [FeO₄ tetrahedron, angles 105 to 113°]. Fe2 has 6 O (3 at 1.99 and 3 at 2.18 Å) [FeO₆ octahedron, angles 77 to 95°]. Mo has 6 O at 1.98 to 2.16 Å and 2 Mo at 2.53 Å [MoO₆ octahedron, angles 79 to 101°]. O1 has 3 Mo at 2.03 Å. O2 has 1 Fe at 1.98 Å and 3 Mo at 2.16 Å. O3 has 2 Mo at 1.98 Å and 1 Fe at 1.99 Å. O4 has 2 Fe at 1.94 and 2.18 Å and 2 Mo at 2.12 Å. The shortest Fe–Mo distance is 3.29 Å and Fe–Fe 3.43 Å.", "DFT ends in this structure both from the starting structure and from a learned potential's guess.", "Formation energy: −1.635 eV per atom, from ferromagnetic bcc Fe (space group Im-3m), bcc Mo (space group Im-3m) and O₂ molecules.", "Magnetism: antiferromagnetic, with no net moment. Spins are opposed in all of the Fe1–Fe2 pairs at 3.43 Å and in none at 4.25 Å. The spins form alternating (100) layers, 1.7 to 3.4 Å apart. The moments within atomic spheres, whose radii are about 0.4 of each atom's shortest bond and so grow with it, are Fe1 ±3.25, Fe2 ±3.33, Mo ±0.07, O2 ±0.06, O3 ±0.04, O4 ±0.05 μB.", "This is the lowest state found from 18 collinear starts. On the structure relaxed from parallel spins, rougher runs with fewer k-points give the states these energies in meV per Fe, by the share of pairs that are opposed: this order (all of Fe1–Fe2 at 3.42 Å, none at 4.31 Å and all of Fe1–Fe1 at 6.03 Å), −0.2; parallel, 0; half of Fe1–Fe2 at 3.42 Å, half at 4.31 Å and none of Fe1–Fe1 at 6.03 Å, +2.4. With each relaxed and with the full k-points, this state lies 7.6 meV per Fe below parallel spins. The list leaves out further states, from +3.0 up.", "The Fe ions lie on a symmetry axis with their d level partly filled. Uniform strains that split it led to no clearly lower state, but no run started from a Jahn–Teller distortion that alternates from ion to ion. So PBE could have missed a gap that needs such a distortion, or an order of the orbitals or charges.", "Band gap (PBE): none, or under 0.05 eV, as the valence and conduction bands touch or nearly do. The density of states at the Fermi level, averaged over about 0.1 eV, is 0.86 per eV per atom."]}, "run_times": {"this_calculation": ["VASP, PBE single point, 31 runs: from 90 s (26 atoms, 75 k-points, light settings) to 85 min (52 atoms, 72 k-points, spin-polarised, light settings) on 32 vCPUs, summing to 6.6 h.", "The learned potential PET-OMat, finite-difference Hessian to precondition DFT's relaxation, 7 runs (26 atoms): 10 to 13 s each on 4 vCPUs (AMD EPYC), summing to 78 s.", "VASP, PBE relaxation, 8 runs (26 atoms, spin-polarised): from 4.4 min (75 k-points, 2 steps) to 96 min (75 k-points, 12 steps) on 32 vCPUs, summing to 5.0 h.", "VASP, PBE single point with band energies (26 atoms, 196 k-points, bands at 78 k-points, spin-polarised): 26 min on 32 vCPUs (AMD EPYC).", "Together these used 385 vCPU-hours."]}}